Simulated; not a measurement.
{"formula": "EuUTe4", "space_group": "Imm2", "property": "plasma frequency and Fermi velocity", "method": {"name": "r²SCAN+rVV10", "program": "The DFT code and BoltzTraP2 26.3.1", "known_error": "In our tests on 28 metals, its plasma frequencies missed the measured ones by 13% in the median and were mostly too high, most of all in the magnets Fe and FeSn, at 1.7 and 2.6 times the measured."}, "notes": ["In reality an actinide's 5f bands are much changed by spin–orbit coupling and by correlation, which are left out, so these figures are only a rough guide wherever those bands reach the Fermi level.", "These are the figures of the magnetic order that is given, and can change much with that order.", "The remaining notes are on the crystal's structure and ground state.", "r²SCAN puts Eu's filled 4f levels too high, which narrows the gap of a compound of divalent Eu or closes it, and its volume can be 5% too small.", "A partly filled 5f shell has several states in r²SCAN, and a calculation can end in one that is up to 0.1 eV per atom above the lowest, with another gap and another ranking of the magnetic orders. In our tests, r²SCAN's volumes for metals with moments on uranium ran from 4% too small to 7% too large.", "DFT can miss strong correlation in the 5f bands of uranium, so the real states at the Fermi level may be quite different.", "r²SCAN+rVV10 can give a metal moments that are too large, or that the real one lacks, and can choose the wrong order."], "caution": "Some of these results are doubtful; see the notes after them.", "values": {"plasma_frequency_eV": null, "rms_fermi_velocity_1e5_m_per_s": null, "resistivity_times_mean_free_path_1e-16_ohm_m2": null}, "structure": {"cell": {"a": 4.28, "b": 6.102, "c": 14.504}, "sites": [["Eu", "2a", 0, 0, 0], ["U", "2a", 0, 0, 0.2804], ["Te", "2b", 0, 0.5, 0.3403], ["Te", "2b", 0, 0.5, 0.932], ["Te", "4d", 0, 0.2537, 0.6495]], "relaxed_in": "r²SCAN+rVV10", "starting_structure": "a calculated one, made by putting other elements into a structure from the Materials Project or the Crystallography Open Database and relaxing it with the learned potential PET-OMat"}, "ground_state": {"method": "r²SCAN+rVV10", "program": "dft", "energy_above_hull_meV_per_atom": 23, "magnetic_order": "antiferromagnetic", "kind_of_order_is_decided_in_this_method": false}, "notes_on_the_results": {"notes": ["The sums over the Fermi surface are at 300 K, without spin–orbit coupling. The plasma frequency is Drude's, unscreened. All electrons are taken to have one mean free path λ, which isn't calculated. Correlations that make electrons heavier are left out. The figures below failed a check, so they are only a guide, and aren't given as values.", "The plasma frequency is 3.74 eV along b, 1.06 along a and 0.26 along c, with a root mean square of 2.25. The root-mean-square velocity is 2.67 × 10⁵ m/s. On their own k-mesh, these sums have 0.86 states per eV and atom at the Fermi level.", "The resistivity times λ is 21.2 × 10⁻¹⁶ Ω m² along b, 46.8 along a and 625 along c, with a harmonic mean of 42.8.", "These figures fail our check of the slopes at some points, where the interpolated ones are about 8% too shallow.", "The remaining notes are on the crystal's structure and ground state.", "Another structure of this formula, one built by analogy with a form of BaUTe₄, in space group C2/m, lies 10 meV per atom below the crystal.", "The ground state's moments on uranium are the spins alone, without the orbital moments that spin–orbit coupling brings. The real moments on uranium, and their order, may be quite different, and in many such metals they vanish.", "The magnetic order is undecided, since the lowest states are too close to rank with confidence.", "Spin–orbit coupling takes the ground state's density of states at the Fermi level from 0.83 to 1.05 per eV per atom. So large a change may come from a sharp peak, and is then unreliable."]}, "run_times": {"this_property": ["r²SCAN+rVV10 single point with band energies, 43 runs (12 atoms, 240 k-points, spin-polarised): from 60 s (bands at 50 k-points) to 4.8 min (bands at 604 k-points) on 16 vCPUs, summing to 2.1 h.", "BoltzTraP2, band interpolation and Boltzmann transport, 5 runs (12 atoms, 22 bands): from 6 s (50 irreducible k-points) to 32 s (1,705 irreducible k-points) on 4 vCPUs (AMD EPYC), summing to 62 s.", "BoltzTraP2, band interpolation and Boltzmann transport, 2 runs (12 atoms, 22 bands): 85 s (4,704 irreducible k-points) and 11 min (12,679 irreducible k-points) on 32 vCPUs.", "Together these used 39 vCPU-hours."]}}